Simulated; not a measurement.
{"formula": "Ca2B5", "space_group": "C2/c", "property": "relaxed structure and formation energy", "method": {"name": "r²SCAN", "program": "dft", "known_error": "On alloys and other crystals with few anions or none in our tests, it missed measured formation enthalpies by 0.05 eV per atom and volumes by 1.5% on average. Its competing phases and elements may have used any of our builds. Put on one zero, their energies agreed within 0.13 meV per atom in nine of ten, but about one magnetic run in fifty ended in another state."}, "notes": ["A learned potential took the relaxation's first steps, and DFT finished it. No distortion of lower symmetry was looked for, except any that an order of spins or orbitals brings, so the crystal may be unstable against one.", "The hull is built from a list of measured and predicted phases of these elements, in the same method. Most of those were relaxed by a learned potential and then loosely by DFT, which in a few left the potential's cell as it was.", "The states at the Fermi level are averaged over about 0.1 eV.", "A label such as Ca1 counts that element's sites, in the structure's order.", "The formation energy is relative to fcc Ca and α-rhombohedral B.", "Our list of phases has no other structure of this formula, so none was compared."], "structure": {"cell": {"a": 15.102, "b": 7.187, "c": 7.21, "beta": 109.92}, "sites": [["Ca", "8f", 0.118, 0.0568, 0.2134], ["Ca", "8f", 0.1182, 0.4324, 0.5931], ["B", "8f", 0.0445, 0.248, 0.8436], ["B", "8f", 0.1624, 0.2495, 0.9403], ["B", "8f", 0.2495, 0.1621, 0.5878], ["B", "8f", 0.2496, 0.2872, 0.1733], ["B", "8f", 0.2502, 0.4237, 0.963]], "relaxed_in": "r²SCAN", "before_relaxation": {"source": "a guess, made by putting other elements into another crystal's structure, and relaxing or resizing it with learned potentials", "space_group": "C2/c", "cell": {"a": 15.107, "b": 7.177, "c": 7.216, "beta": 110.19}, "sites": [["Ca", "8f", 0.1178, 0.0528, 0.2084], ["Ca", "8f", 0.1187, 0.438, 0.5982], ["B", "8f", 0.0436, 0.2482, 0.8466], ["B", "8f", 0.1615, 0.2503, 0.939], ["B", "8f", 0.2498, 0.164, 0.5863], ["B", "8f", 0.2498, 0.2857, 0.1721], ["B", "8f", 0.2498, 0.423, 0.964]]}}, "values": {"formation_energy_eV_per_atom": -0.403, "energy_above_hull_meV_per_atom": 13, "cohesive_energy_eV_per_atom": 5.42, "band_gap_eV": 0.0, "states_at_fermi_level_per_eV_per_atom": 0.29, "unenhanced_sommerfeld_coefficient_mJ_per_K2_per_mol_of_atoms": 0.67, "density_g_per_cm3": 2.42, "volume_Å3_per_atom": 13.14, "magnetic_order": "none", "dimensions_of_bonding": 3, "is_polar": false, "nearest_neighbours_Å": {"B–B": 1.55, "Ca–B": 2.65}, "neighbours": {"Ca1 and Ca2": "12 B at 2.65 to 3.21 Å", "B1": "2 B at 1.55 and 1.68 Å (148° apart) and 6 Ca at 2.76 to 3.21 Å", "B2 and B5": "5 B at 1.68 to 1.81 Å and 4 Ca at 2.67 to 2.73 Å", "B3": "3 B (1 at 1.75, 1 at 1.76 and 1 at 1.79 Å) and 6 Ca at 2.79 to 2.98 Å", "B4": "5 B at 1.76 to 1.81 Å and 4 Ca at 2.65 to 2.75 Å"}, "shortest_distances_of_other_pairs_Å": {"Ca–Ca": 3.5}, "lowest_mixture_of_other_formulas": [{"formula": "CaB4", "space_group": "P4/mbm", "share_of_atoms": 0.893, "formation_energy_eV_per_atom": -0.466, "structure_is_from": "the Materials Project"}, {"formula": "Ca", "share_of_atoms": 0.107}], "energy_above_that_mixture_meV_per_atom": 13}, "notes_on_the_results": {"notes": ["The relaxed crystal is itself among the listed phases, one built by analogy with a form of Pr₂B₅.", "No lower state came from starting with parallel or opposed spins."]}, "run_times": {"relaxation_and_ground_state": ["The learned potential PET-MAD, first guess at the structure, which DFT may not use (28 atoms): 18 s on 4 vCPUs (AMD EPYC).", "r²SCAN single point, 12 runs: from 10 s (28 atoms, 96 k-points, light settings) to 60 s (28 atoms, 96 k-points, spin-polarised, light settings) on 16 vCPUs (AMD EPYC), summing to 6.3 min.", "r²SCAN relaxation (28 atoms, 120 k-points, 6 steps): 18 s on 16 vCPUs (AMD EPYC).", "r²SCAN single point with band energies (28 atoms, 147 k-points, bands at 194 k-points): 29 s on 16 vCPUs (AMD EPYC).", "Together these used 1.9 vCPU-hours."]}}